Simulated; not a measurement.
{"formula": "Na(H3PO4)(H2PO4)", "space_group": "P2_1/c", "property": "orbital make-up of the electronic states", "method": {"name": "r²SCAN, with Löwdin's projections of the states", "program": "our DFT code", "known_error": "In our tests on 61 crystals, our DFT code and VASP agreed within 0.05 eV on a centre and 1 point on a share nine times in ten, but another choice of orbitals often changes a share by 10 to 60% of itself, and typically moves a centre by 0.1 eV, or by 0.3 for an early metal's d and 0.7 for a metal's p."}, "notes": ["Our DFT code projects the states on free atoms' orbitals, made orthogonal by Löwdin's method, and our own script averages over energy, so counts and shares are approximate.", "A shell's centre is the mean energy of the middle 80% of its filled states, over all its element's atoms, and its marks are the means around their 10% and 90% points. Its count includes its share of the bonds, so a formally empty shell has one too.", "What a shell has below the lowest energy that is counted, as in the 2s bands of N, O and F, is left out, so its count can be short.", "Energies are from the valence-band top, and states are counted down to −12 eV. A shell may have gaps between its marks, so its centre is a mean and needn't be a level. Weight in a distant band can pull a mark far out, and the centre too.", "The shares of the highest filled and the lowest empty state are means over any states that are degenerate with them. Those within 0.3 eV can differ, since a flatter band nearby can outweigh that state.", "The remaining notes are on the crystal's structure and ground state.", "The gap in r²SCAN is typically 20 to 30% too narrow, by our tests."], "caution": "Some of these results are doubtful; see the notes after them.", "values": {"filled_shells": {"H 1s": {"electrons_per_atom": 0.4, "centre_eV": -7.22, "lower_mark_eV": -9.4, "upper_mark_eV": -4.0}, "P 3p": {"electrons_per_atom": 1.1, "centre_eV": -5.07, "lower_mark_eV": -7.6, "upper_mark_eV": -2.3}, "O 2p": {"electrons_per_atom": 5.0, "centre_eV": -2.73, "lower_mark_eV": -7.3, "upper_mark_eV": -0.3}}, "shares_within_0.3_eV_of_the_valence_band_top_percent": {"O 2p": 98, "the rest": 1}, "shares_within_0.3_eV_of_the_conduction_band_bottom_percent": {"H 1s": 17, "O 2p": 3, "P 3p": 1, "the rest": 80}, "shares_of_the_highest_filled_state_percent": {"O 2p": 98, "the rest": 1}, "shares_of_the_lowest_empty_state_percent": {"H 1s": 16, "O 2p": 1, "the rest": 82}}, "structure": {"cell": {"a": 8.479, "b": 7.79, "c": 10.399, "beta": 90.66}, "sites": [["Na", "4e", 0.2209, 0.0878, 0.1635], ["H", "4e", 0.0411, 0.598, 0.8998], ["H", "4e", 0.1697, 0.7073, 0.1904], ["H", "4e", 0.1915, 0.0377, 0.8595], ["H", "4e", 0.4366, 0.1546, 0.5206], ["H", "4e", 0.4745, 0.6683, 0.6655], ["P", "4e", 0.0392, 0.2413, 0.43], ["P", "4e", 0.4143, 0.5068, 0.1921], ["O", "4e", 0.0034, 0.2138, 0.5758], ["O", "4e", 0.106, 0.0859, 0.3658], ["O", "4e", 0.1136, 0.696, 0.6422], ["O", "4e", 0.1505, 0.1014, 0.9403], ["O", "4e", 0.259, 0.5561, 0.2533], ["O", "4e", 0.3842, 0.1576, 0.6074], ["O", "4e", 0.463, 0.547, 0.7008], ["O", "4e", 0.4864, 0.65, 0.1145]], "relaxed_in": "r²SCAN", "starting_structure": "a measured one, of the deuterated compound, from the Crystallography Open Database"}, "ground_state": {"method": "r²SCAN", "program": "our DFT code", "energy_above_hull_meV_per_atom": 0, "magnetic_order": "none"}, "notes_on_the_results": {"notes": ["The rest of the states lies in shells that aren't named, such as most elements' outer s, or in no orbital, as between the atoms. At the conduction-band bottom it is so large that the named shells are a poor description. Most metals' empty p shells aren't projected on, so their neighbours' counts and shares take in part of that weight."]}, "run_times": {"this_property": ["Our DFT code, r²SCAN single point with density of states (64 atoms, 36 k-points, 294-point k-mesh for the density of states): 1.9 min on 16 vCPUs (AMD EPYC)."]}}